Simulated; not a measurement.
{"formula": "Na6GaP3", "space_group": "P-1", "property": "electric field gradients and quadrupole couplings", "method": {"name": "r²SCAN", "program": "dft", "known_error": "In our tests on 74 crystals, 83 quadrupole couplings of various elements lay typically 10% from the measured ones, and within 25% four times in five, though small ones can be far off."}, "notes": ["The gradients are for atoms at rest. Vzz is the tensor's principal value of largest size. A coupling is the size of eQVzz/h, for the isotope's tabulated quadrupole moment Q (Stone, IAEA, INDC(NDS)-0833, 2021). A site's number counts its element's sites in the structure's order.", "The remaining notes are on the crystal's structure and ground state.", "The gap in r²SCAN is typically 20 to 30% too narrow, by our tests."], "caution": "Some of these results are doubtful; see the notes after them.", "values": {"sites": {"Na1": {"Vzz_1e21_V_per_m2": -0.54, "asymmetry": 0.37, "isotope": "23Na", "quadrupole_coupling_size_MHz": 1.36, "highest_NQR_line_MHz": 0.694}, "Na2": {"Vzz_1e21_V_per_m2": -0.32, "asymmetry": 0.33, "isotope": "23Na", "quadrupole_coupling_size_MHz": 0.799, "highest_NQR_line_MHz": 0.407}, "Na3": {"Vzz_1e21_V_per_m2": 0.46, "asymmetry": 0.94, "isotope": "23Na", "quadrupole_coupling_size_MHz": 1.17, "highest_NQR_line_MHz": 0.664}, "Na4": {"Vzz_1e21_V_per_m2": -0.54, "asymmetry": 0.46, "isotope": "23Na", "quadrupole_coupling_size_MHz": 1.37, "highest_NQR_line_MHz": 0.708}, "Na5": {"Vzz_1e21_V_per_m2": 0.42, "asymmetry": 0.92, "isotope": "23Na", "quadrupole_coupling_size_MHz": 1.05, "highest_NQR_line_MHz": 0.592}, "Na6": {"Vzz_1e21_V_per_m2": 0.75, "asymmetry": 0.48, "isotope": "23Na", "quadrupole_coupling_size_MHz": 1.89, "highest_NQR_line_MHz": 0.983}, "Na7": {"Vzz_1e21_V_per_m2": -0.91, "asymmetry": 0.45, "isotope": "23Na", "quadrupole_coupling_size_MHz": 2.3, "highest_NQR_line_MHz": 1.19}, "Na8": {"Vzz_1e21_V_per_m2": 0.4, "asymmetry": 0.85, "isotope": "23Na", "quadrupole_coupling_size_MHz": 1.01, "highest_NQR_line_MHz": 0.56}, "Na9": {"Vzz_1e21_V_per_m2": 0.72, "asymmetry": 0.58, "isotope": "23Na", "quadrupole_coupling_size_MHz": 1.8, "highest_NQR_line_MHz": 0.952}, "Na10": {"Vzz_1e21_V_per_m2": 0.37, "asymmetry": 0.9, "isotope": "23Na", "quadrupole_coupling_size_MHz": 0.922, "highest_NQR_line_MHz": 0.52}, "Na11": {"Vzz_1e21_V_per_m2": -0.93, "asymmetry": 0.49, "isotope": "23Na", "quadrupole_coupling_size_MHz": 2.33, "highest_NQR_line_MHz": 1.21}, "Na12": {"Vzz_1e21_V_per_m2": 0.6, "asymmetry": 0.95, "isotope": "23Na", "quadrupole_coupling_size_MHz": 1.5, "highest_NQR_line_MHz": 0.854}, "Ga1": {"Vzz_1e21_V_per_m2": 17.4, "asymmetry": 0.12, "Vzz_axis": "at 88° to its shortest bond (to P)", "isotope": "69Ga", "quadrupole_coupling_size_MHz": 72.0, "highest_NQR_line_MHz": 36.1}, "Ga2": {"Vzz_1e21_V_per_m2": 17.5, "asymmetry": 0.1, "Vzz_axis": "at 88° to its shortest bond (to P)", "isotope": "69Ga", "quadrupole_coupling_size_MHz": 72.3, "highest_NQR_line_MHz": 36.2}, "P1": {"Vzz_1e21_V_per_m2": 4.68, "asymmetry": 0.8}, "P2": {"Vzz_1e21_V_per_m2": 4.79, "asymmetry": 0.92}, "P3": {"Vzz_1e21_V_per_m2": 4.93, "asymmetry": 0.77}, "P4": {"Vzz_1e21_V_per_m2": 5.07, "asymmetry": 0.9}, "P5": {"Vzz_1e21_V_per_m2": 4.79, "asymmetry": 0.76}, "P6": {"Vzz_1e21_V_per_m2": 4.76, "asymmetry": 0.71}}}, "structure": {"cell": {"a": 7.894, "b": 7.956, "c": 16.793, "alpha": 94.3, "beta": 94.99, "gamma": 119.66}, "sites": [["Na", "2i", 0.0228, 0.3284, 0.0675], ["Na", "2i", 0.0432, 0.728, 0.3033], ["Na", "2i", 0.1031, 0.0809, 0.1963], ["Na", "2i", 0.1646, 0.4758, 0.4316], ["Na", "2i", 0.2102, 0.9281, 0.6975], ["Na", "2i", 0.2318, 0.2312, 0.5571], ["Na", "2i", 0.2449, 0.8724, 0.5013], ["Na", "2i", 0.2882, 0.6583, 0.8025], ["Na", "2i", 0.3103, 0.0191, 0.0582], ["Na", "2i", 0.3629, 0.7457, 0.1951], ["Na", "2i", 0.3715, 0.6261, 0.9991], ["Na", "2i", 0.4482, 0.4716, 0.3058], ["Ga", "2i", 0.29, 0.2916, 0.8742], ["Ga", "2i", 0.4529, 0.1238, 0.3745], ["P", "2i", 0.0113, 0.3178, 0.8815], ["P", "2i", 0.1544, 0.1142, 0.3798], ["P", "2i", 0.2405, 0.5944, 0.6182], ["P", "2i", 0.303, 0.0068, 0.8817], ["P", "2i", 0.4143, 0.4189, 0.1307], ["P", "2i", 0.4455, 0.8257, 0.371]], "relaxed_in": "r²SCAN", "starting_structure": "a calculated one from the Open Quantum Materials Database"}, "ground_state": {"method": "r²SCAN", "program": "dft", "energy_above_hull_meV_per_atom": 0, "magnetic_order": "none"}, "notes_on_the_results": {"notes": ["By Löwdin's projections, Ga1's p orbital along the axis of Vzz holds 0.60 electrons, and the two across it 0.73 each on average; Ga2's p orbital along the axis of Vzz holds 0.60 electrons, and the two across it 0.73 each on average. These counts move charge from anions to cations, so they compare only between sites with like neighbours, and to about 0.03 electron. In our tests an imbalance of under 0.2 electron followed the gradient poorly.", "Where the asymmetry is near 1, Vzz's sign and axis say little."]}, "run_times": {"this_property": ["r²SCAN single point with electric field gradients (40 atoms, 60 k-points): 36 s on 16 vCPUs (AMD EPYC).", "r²SCAN single point (40 atoms, 60 k-points): 52 s on 16 vCPUs (AMD EPYC).", "Together these used 23 vCPU-minutes."]}}